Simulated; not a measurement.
{"formula": "CoIrGa2", "space_group": "Fm-3m", "property": "Mössbauer parameters", "of": {"nucleus": "193Ir"}, "method": {"name": "r²SCAN", "program": "dft", "known_error": "These runs use the DFT code's usual PAW data, as the ground state did."}, "notes": ["The hyperfine field rests on the calculated magnetic order, leaves out its orbital and dipolar parts, which can be as large, and isn't given as a value. It has hardly been tested at this nucleus, and may be several times off.", "Spin–orbit coupling is left out, which can move the gradients at and beside Ir. In our tests it moved some heavy elements' by next to nothing, and Bi's in Bi₂Se₃ by over half.", "The gradients are those of the magnetic state, whose order, uneven filling of the orbitals or slight distortion can give a site a gradient or an asymmetry that the structure's symmetry forbids.", "The remaining notes are on the crystal's structure and ground state.", "r²SCAN puts the magnetic metals Cr, Fe and Co too low in energy beside many of their compounds, so one that has been made can seem unstable, most of all where that element is among its competing phases.", "r²SCAN can give a metal moments that are too large, or that the real one lacks, and can choose the wrong order."], "structure": {"cell": {"a": 5.93}, "sites": [["Co", "4a", 0, 0, 0], ["Ir", "4b", 0.5, 0.5, 0.5], ["Ga", "8c", 0.25, 0.25, 0.25]], "relaxed_in": "r²SCAN", "starting_structure": "a calculated one from the Materials Project"}, "values": {"sites": {"Ir": {"isomer_shift_mm_per_s": -0.22, "quadrupole_splitting_mm_per_s": 0.02, "contact_hyperfine_field_T": null}}}, "ground_state": {"method": "r²SCAN", "program": "dft", "energy_above_hull_meV_per_atom": 33, "magnetic_order": "antiferromagnetic"}, "notes_on_the_results": {"notes": ["The parameters are for atoms at rest. Velocities are for the γ ray of 73 keV. The splitting has the sign of eQVzz, for the ground level's tabulated quadrupole moment Q of +751 mb (Stone, IAEA, INDC(NDS)-0833, 2021).", "At Ir, a coarser mesh of k-points changes the quadrupole splitting by 0.02 mm/s.", "So its gradient, in 10²¹ V/m², isn't given as a value: Vzz = +0.152 along ⟨100⟩ and η = 0.", "At Ir the calculation gives a contact hyperfine field of size 12.0 T.", "By Löwdin's projections in the DFT code, Ir's d orbitals hold 8.19 electrons, and dxy + dx²−y² − (dxz + dyz)/2 − dz² is −0.02, with z along the axis of Vzz. These counts move charge from anions to cations, so they compare only between sites with like neighbours, and to about 0.03 electron. A positive imbalance makes Vzz more positive, but uneven p orbitals, which aren't counted, often outweigh it.", "The isomer shift is against Ir metal, from the density at the nucleus by a straight line that is fitted to the measured shifts of 7 sites. So few sites make the known error itself unsure, and five of them are complex ions, which we calculated in salts of our own choice.", "The structure's symmetry would allow no gradient at Ir, but the magnetic order, or a distortion too slight to be shown, breaks that symmetry."]}, "run_times": {"this_property": ["r²SCAN single point with electric field gradients (8 atoms, 3,872 k-points, spin-polarised): 49 s on 16 vCPUs (Intel Xeon).", "r²SCAN single point with electric field gradients on a coarser k-mesh as a check (8 atoms, 1,694 k-points, spin-polarised): 35 s on 4 vCPUs (Intel Xeon).", "r²SCAN single point (8 atoms, 2,048 k-points, spin-polarised): 31 s on 16 vCPUs (AMD EPYC).", "Together these used 24 vCPU-minutes."]}}